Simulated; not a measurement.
{"property": "XPS core-level shifts at a defect", "host": "rock-salt MgO", "formula": "MgO", "space_group": "Fm-3m", "defect": "Li on a site of Mg next to a vacancy of O", "symbol": "Li_Mg–v_O(+1)", "charge": 1, "series": ["Core-level shifts of Li in rock-salt MgO", "Core-level shifts of the host's atoms around a guest on a site of Mg next to a vacancy of O in rock-salt MgO"], "method": "Every value is calculated by DFT, and not measured, in the plane-wave PAW program VASP 6.6.1. The cell has 160 sites, on a lattice from r²SCAN in our DFT code, with one mean-value k-point, a cutoff of 410 eV and the PAW files Li_GW, Mg_GW and O. The start is the lowest state of this charge in an earlier search of many sites, shapes and spins, in r²SCAN and HSE06. Its relaxation is in the meta-GGA r²SCAN, as a closed shell. That state's bonds, charges and core levels are used to choose at most three atoms, within 5.5 Å of the defect. On that structure, r²SCAN, the screened hybrid HSE06 and the GGA PBEsol give each one's binding energy as the difference of two total energies (ΔSCF), without and with a whole core hole. Its electron leaves the cell, the valence electrons relax, and the atoms and the other core electrons are held. The hole has no spin, and there is no spin–orbit coupling. Such an energy holds a constant of the PAW file, so only its shift is given, from a reference in the same supercell. Our own code aligns each cell with the perfect one by its far atoms' core levels, and takes out the potential of a charged defect's images, as Kumagai and Oba's point charges (Phys. Rev. B 89, 195205) in the crystal's calculated static permittivity. Bader charges are from critic2, with the smooth valence density summed in the whole density's basins, so they can differ from all-electron ones. The warm-ups start from neutral atoms' density, which in a charged cell draws a harmless warning from VASP's mixer (BRMIX).", "definitions": "A positive shift is to a higher binding energy. It's that between two peaks of one sample, with one Fermi level, in the limit of few defects. A defect that moves the Fermi level also moves all the peaks together, which isn't counted. A charged defect's own potential is counted, with no screening by free carriers or by a nearby defect of the other sign. The initial-state part is from the Kohn–Sham core level in the ground state, and the screening part is the rest, which is negative where the electrons screen the hole better than at the reference. The final state is the one that an SCF with a closed shell reached, and there are no satellites, widths or intensities. Few atoms lie beside a dilute defect, so a shift doesn't show that its peak could be seen. A small v is a vacancy.", "lab_check": "This method missed its lab check, whose mark was a mean miss of 25%. On 36 shifts of a host's atom with one or two known bonds changed, r²SCAN's mean miss was 0.63 eV, or 56% of the measured shifts' mean size (59% in HSE06 and 52% in PBEsol). Of the 34 that were measured at 0.3 eV or more, it gave 33 the right sign and 1 almost no shift, but it gave the smaller shift of Si–H in silicon the wrong sign. All are lines of O, C, Si, Ge or As, so no metal's line was checked, and none was measured at a lone defect in a bulk crystal. They are of the same bond at a surface, at an interface or in a film, where its strain, screening and charge differ. Our shift was too large in 13 of the 14 where our defect was charged (mostly O–H), and too small in 15 of the 22 where it was neutral. On 6 shifts between two forms of a guest, mostly in heavily doped or implanted samples, r²SCAN's mean miss was 2.55 eV (89%), with every sign right. Most of that miss is from two shifts in SiO₂ between forms of opposite charge, which it made about 2.5 times too large.", "known_error": "In our tests in r²SCAN, a cell about twice as large moved 35 shifts at 16 charged defects by a mean 0.02 eV (1.5% of their mean size) and at most 0.08, and 12 shifts at 6 neutral ones by a mean 0.04 eV (6%) and at most 0.15, at a deep defect in silicon. A cutoff of 600 eV with harder PAW files for the light elements moved 20 shifts by a mean 0.01 eV (0.7%). Like atoms' core levels in the perfect cells differ by up to 0.04 eV, and mostly by under 0.01, so a shift of under 0.1 eV means little. Searching 61 defects again, with three times the random moves, found a lower state at 7 of their 183 stable charges (4%).", "notes": ["In our test on one pair of gas molecules, the frozen core of this PAW file for Mg made the Mg 2p shift 13% larger than all-electron ΔSCF's in PySCF."], "lines": [{"line": "Li 1s", "atom": "Li1", "which": "the defect's own Li", "neighbours_in_r²SCAN": "5 O at 1.92 to 2.15 Å", "Bader_charge_in_r²SCAN_e": 0.85, "against": "the line of Li_Mg(-1) in the same crystal", "shift_eV": {"r²SCAN": 0.92, "HSE06": 0.93, "PBEsol": 0.91}, "agreement_between_methods": "The three methods agree on the sign. They span 0.02 eV, or 2% of their mean size.", "parts_in_r²SCAN_eV": {"initial_state": 0.97, "screening": -0.05}, "alignment_and_images_included_in_r²SCAN_eV": 0.69, "reference_sites_in_r²SCAN": [{"neighbours": "6 O at 2.16 Å", "Bader_charge_e": 0.86}]}, {"line": "O 1s", "atom": "O3", "which": "the O whose bonds the defect changes most, or one of several such, which is on or near a site of its own, 2.1 Å from the nearest part of the defect", "neighbours_in_r²SCAN": "5 Mg at 2.03 to 2.13 Å and 1 Li at 2.15 Å", "Bader_charge_in_r²SCAN_e": -1.66, "against": "the line of O in the perfect crystal", "shift_eV": {"r²SCAN": 0.08, "HSE06": 0.09, "PBEsol": 0.09}, "agreement_between_methods": "The three methods agree that it's within 0.1 eV of zero. They span 0.01 eV.", "parts_in_r²SCAN_eV": {"initial_state": 0.18, "screening": -0.1}, "alignment_and_images_included_in_r²SCAN_eV": 0.26, "reference_sites_in_r²SCAN": [{"neighbours": "6 Mg at 2.10 Å", "Bader_charge_e": -1.67}]}, {"line": "Mg 2p", "atom": "Mg8", "which": "the Mg whose bonds the defect changes most, or one of several such, which is on or near a site of its own, 2.3 Å from the nearest part of the defect", "neighbours_in_r²SCAN": "5 O at 1.96 to 2.07 Å", "Bader_charge_in_r²SCAN_e": 1.65, "against": "the line of Mg in the perfect crystal", "shift_eV": {"r²SCAN": 0.72, "HSE06": 0.74, "PBEsol": 0.69}, "agreement_between_methods": "The three methods agree on the sign. They span 0.05 eV, or 7% of their mean size.", "parts_in_r²SCAN_eV": {"initial_state": 0.76, "screening": -0.04}, "alignment_and_images_included_in_r²SCAN_eV": 0.25, "reference_sites_in_r²SCAN": [{"neighbours": "6 O at 2.10 Å", "Bader_charge_e": 1.67}]}], "structure_in_r²SCAN": {"shape": "One Li lies on a 6-fold site of Mg, with 5 O at 1.92 to 2.15 Å. A 6-fold site of O is empty, 2.34 Å from the Li.", "largest_force_eV_per_Å": 0.02, "triplet_above_the_closed_shell_at_this_structure_and_k_point_eV": 3.48, "nearest_and_most_shifted_atoms": {"columns": "atom, x, y and z (Å from the defect's middle), Bader charge (e), and initial-state shift (eV; Li 1s, Mg 2p and O 1s) from its own site in the perfect crystal, or for one of the defect's own atoms from its reference", "rows": ["Li1 -1.170 -0.001 -0.001 +0.85 +0.97", "O2 -3.094 0.001 -0.001 -1.65 -0.03", "O3 -0.891 0.001 -2.129 -1.66 +0.18", "O4 -0.890 0.001 2.130 -1.66 +0.18", "O5 -0.893 -2.133 0.000 -1.66 +0.18", "O6 -0.893 2.136 0.000 -1.66 +0.18", "Mg7 1.137 0.001 -2.291 +1.65 +0.69", "Mg8 3.462 0.002 0.001 +1.65 +0.76", "Mg9 1.136 0.002 2.293 +1.65 +0.68", "Mg10 1.136 -2.294 0.000 +1.65 +0.68", "Mg11 1.136 2.297 0.000 +1.65 +0.68", "Mg12 -3.013 0.002 2.078 +1.67 +0.23", "Mg13 -3.018 0.001 -2.079 +1.67 +0.23", "Mg14 -3.018 -2.081 -0.001 +1.67 +0.23", "Mg15 -3.018 2.083 0.000 +1.67 +0.23", "O16 3.212 0.001 -2.047 -1.67 +0.69", "O17 3.212 0.002 2.049 -1.67 +0.69", "O18 3.212 -2.049 0.001 -1.67 +0.68", "O19 3.213 2.052 0.001 -1.67 +0.68"]}, "references": {"Li_Mg(-1)": "One Li lies on a 6-fold site of Mg, with 6 O at 2.16 Å."}, "primitive_cell_Å": ["2.1019 -2.1019 0.0000", "-2.1019 0.0000 -2.1019", "2.1019 2.1019 0.0000"], "supercell_matrix": [[1, 4, 5], [-1, -2, 3], [3, -2, -1]], "nearest_image_Å": 12.6}, "run_times": ["r²SCAN relaxation in VASP, with core levels and a triplet's single point, 2 runs (159 to 160 atoms): 426 to 439 s each on 16 vCPUs (AMD EPYC, Intel Xeon).", "r²SCAN relaxation of the perfect cell in VASP, with core levels and Bader charges (160 atoms): 262 s on 16 vCPUs (AMD EPYC).", "r²SCAN single point in VASP, and its Bader charges in critic2, 3 runs (159 to 160 atoms): 197 to 300 s each on 16 vCPUs (AMD EPYC, Intel Xeon).", "r²SCAN single points without a core hole and with each, in VASP, from a semilocal warm-up, 4 runs (159 to 160 atoms): 244 to 955 s each on 16 vCPUs (AMD EPYC).", "HSE06 single point without a core hole, in VASP, from a semilocal warm-up, 3 runs (159 to 160 atoms): 462 to 621 s each on 16 vCPUs (AMD EPYC, Intel Xeon).", "HSE06 single point with a core hole, in VASP, from a semilocal warm-up, 6 runs (159 to 160 atoms): 546 to 746 s each on 16 vCPUs (AMD EPYC, Intel Xeon).", "PBEsol single points without a core hole and with each, in VASP, from a semilocal warm-up, 4 runs (159 to 160 atoms): 115 to 174 s each on 16 vCPUs (AMD EPYC, Intel Xeon).", "PBEsol single point without a core hole, in VASP, from a semilocal warm-up (160 atoms): 59 s on 16 vCPUs (AMD EPYC)."]}